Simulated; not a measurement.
{"formula": "YWN3", "space_group": "P2_1/m", "property": "Seebeck coefficient against doping and temperature", "of": {"carriers": "electrons"}, "method": {"name": "Boltzmann equation at a constant relaxation time, on HSE06's bands with spin–orbit coupling, as our own script fitted them to its levels and r²SCAN's", "program": "The DFT code and BoltzTraP2 26.3.1", "known_error": "In our only tests with gaps over 1 eV in r²SCAN, on three oxides and TiCoSb, whose gaps reach 2.2 eV, it fell short of all 14 measured coefficients, typically by a third."}, "notes": ["BoltzTraP2 interpolated the bands from 381 k-points that symmetry leaves distinct, and misses further points near the edges by about 1 meV.", "Each mass is that of one parabolic band with as many electrons and the same conductivity or Seebeck coefficient.", "The values without an axis are for grains of all orientations side by side. In so low a symmetry the axes are the conductivity's principal ones, which are found anew at each doping and temperature.", "While one sign of carrier conducts, the coefficient depends on how the relaxation time changes with energy, and not on its length. The second set of values has scattering in proportion to the density of states, which in doped crystals missed measurements by more, nearly always falling short, and sometimes had the wrong sign.", "The highest power factor is sought among the dopings of 10¹⁷ to 10²¹ per cm³ that give the coefficient the carriers' own sign, and leave the Fermi level within 0.5 eV of the gap.", "Doping only moves the Fermi level in the static crystal's bands, which is crude at 10²¹ per cm³. Phonon drag and polarons are left out, and whether the crystal can be so doped or so heated isn't calculated.", "The remaining notes are on the crystal's structure and ground state.", "The gap in r²SCAN is typically 20 to 30% too narrow, by our tests."], "caution": "The crystal's structure or ground state is in some doubt; see the notes after the results.", "structure": {"cell": {"a": 5.714, "b": 3.633, "c": 7.924, "beta": 108.28}, "sites": [["Y", "2e", 0.2015, 0.25, 0.3998], ["W", "2e", 0.3847, 0.25, 0.8197], ["N", "2e", 0.0728, 0.25, 0.6539], ["N", "2e", 0.5612, 0.25, 0.6637], ["N", "2e", 0.6324, 0.25, 0.0904]], "relaxed_in": "r²SCAN", "starting_structure": "a calculated one from the Materials Project"}, "values": {"net_doping_per_cm3": [1e+18, 1e+19, 1e+20, 1e+21], "seebeck_coefficient_microvolt_per_K": {"300 K": [-440, -247, -88, -20], "600 K": [-531, -335, -154, -40], "900 K": [-586, -389, -200, -61]}, "seebeck_coefficient_with_scattering_by_density_of_states_microvolt_per_K": {"300 K": [-387, -199, -55, 5], "600 K": [-477, -281, -105, 2], "900 K": [-527, -330, -143, -6]}, "seebeck_coefficient_by_axis_microvolt_per_K": {"best conducting": {"300 K": [-440, -247, -89, -23], "600 K": [-532, -336, -155, -44], "900 K": [-588, -390, -202, -64]}, "second": {"300 K": [-438, -245, -87, -27], "600 K": [-529, -333, -152, -51], "900 K": [-585, -388, -201, -74]}, "third": {"300 K": [-441, -248, -89, 0], "600 K": [-532, -336, -154, -8], "900 K": [-583, -386, -195, -25]}}, "conductivity_over_relaxation_time_1e18_per_ohm_m_s": {"300 K": [0.044, 0.43, 4.1, 27], "600 K": [0.041, 0.41, 3.9, 26], "900 K": [0.038, 0.37, 3.6, 24]}, "conductivity_over_relaxation_time_by_axis_1e18_per_ohm_m_s": {"best conducting": {"300 K": [0.065, 0.65, 6.1, 42], "600 K": [0.061, 0.61, 5.8, 41], "900 K": [0.056, 0.56, 5.4, 38]}, "second": {"300 K": [0.039, 0.38, 3.6, 25], "600 K": [0.036, 0.35, 3.3, 24], "900 K": [0.033, 0.32, 3.1, 23]}, "third": {"300 K": [0.027, 0.27, 2.6, 15], "600 K": [0.026, 0.26, 2.5, 13], "900 K": [0.024, 0.24, 2.3, 12]}}, "fermi_level_above_the_conduction_band_bottom_eV": {"300 K": [-0.07, 0.0, 0.11, 0.43], "600 K": [-0.19, -0.07, 0.09, 0.42], "900 K": [-0.34, -0.16, 0.05, 0.4]}, "conductivity_mass_in_electron_masses": {"300 K": [0.64, 0.65, 0.69, 1.0], "600 K": [0.69, 0.69, 0.73, 1.1], "900 K": [0.75, 0.75, 0.79, 1.2]}, "seebeck_mass_in_electron_masses": {"300 K": [0.66, 0.66, 0.67, 0.66], "600 K": [0.67, 0.67, 0.68, 0.67], "900 K": [0.68, 0.68, 0.69, 0.69]}, "highest_power_factor_over_relaxation_time_1e10_W_per_m_K2_s": {"300 K": 3.5, "600 K": 9.2, "900 K": 15}, "doping_at_that_power_factor_per_cm3": {"300 K": 4e+19, "600 K": 1e+20, "900 K": 2e+20}, "seebeck_coefficient_at_that_power_factor_microvolt_per_K": {"300 K": -135, "600 K": -138, "900 K": -150}, "gap_of_these_bands_eV": 2.41}, "ground_state": {"method": "r²SCAN", "program": "dft", "energy_above_hull_meV_per_atom": 36, "magnetic_order": "none"}, "notes_on_the_results": {"notes": ["The bands are r²SCAN's, corrected by a fit to HSE06's own levels at 46 k-points. Near the edges the fit misses a point that is left out of it by about 2 meV, on average.", "The bands have a gap of 2.41 eV, against a gap of 1.75 eV in r²SCAN with spin–orbit coupling.", "Within 0.3 eV of their bottom, the conduction bands have minima at Γ (one valley).", "The remaining notes are on the crystal's structure and ground state.", "The crystal lies 36 meV per atom above another structure of this formula, one from our own calculations in space group Pnma."]}, "run_times": {"this_property": ["r²SCAN+SOC single point with band energies, 6 runs (10 atoms, 60 k-points): from 7 s (bands at 8 k-points) to 21 s (bands at 111 k-points) on 16 vCPUs (AMD EPYC), summing to 87 s.", "Gaussian-process model of a hybrid's correction to the bands, 3 runs: 2 s each on 4 vCPUs (AMD EPYC), summing to 6 s.", "HSE06+SOC single point with band energies, 2 runs (10 atoms, 45 k-points, light settings): 57 s (bands at 18 k-points) and 58 s (bands at 13 k-points) on 16 vCPUs (AMD EPYC).", "BoltzTraP2, band interpolation and Boltzmann transport (10 atoms, 7 bands, 381 irreducible k-points): 8 s on 4 vCPUs (AMD EPYC).", "BoltzTraP2, band interpolation and search for valleys (10 atoms, 7 bands, 381 irreducible k-points): 4 s on 4 vCPUs (AMD EPYC).", "Together these used 55 vCPU-minutes."]}}